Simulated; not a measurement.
{"formula": "Ca3Zr2SnN6", "space_group": "C2/m", "property": "dielectric response", "method": {"name": "r²SCAN perturbation theory, at 0 K", "program": "dft", "known_error": "In our tests against measurements, in r²SCAN, electronic permittivities over 5, in transition metals' compounds, were typically 16% too high (12 crystals), and static ones over 40 were from 6 to 130% too high, the largest worst (8, mostly measured at room temperature)."}, "notes": ["In our tests on crystals that have gaps under 1.5 eV and no Pb or Bi, the electronic permittivity was up to 40% off.", "The indices and the reflectance, at normal incidence, hold well below the gap and above the vibrations, and the polarisability is by Clausius and Mossotti's relation. A single permittivity is a mean over directions, and the single index and the reflectance follow from the mean electronic permittivity. The principal indices are listed lowest first, and the birefringence is their spread.", "Tensors have x along a and y in the plane of a and b, and a Born tensor is that of the atom at its site's listed position, with a row for each direction of the field. An element's sites are numbered in the structure's order.", "The listed frequencies are harmonic, at Γ and transverse, with each degenerate set given once. Stability away from Γ wasn't calculated.", "The values leave out spin–orbit coupling.", "The remaining notes are on the crystal's structure and ground state.", "The gap in r²SCAN is typically 20 to 30% too narrow, by our tests."], "caution": "Some of these results are doubtful; see the notes after them.", "structure": {"cell": {"a": 5.729, "b": 9.921, "c": 5.914, "beta": 108.83}, "sites": [["Ca", "2a", 0, 0, 0], ["Ca", "4g", 0, 0.3338, 0], ["Zr", "4h", 0, 0.1669, 0.5], ["Sn", "2d", 0, 0.5, 0.5], ["N", "4i", 0.235, 0, 0.7184], ["N", "8j", 0.2413, 0.3311, 0.7174]], "relaxed_in": "r²SCAN", "starting_structure": "a calculated one from the Alexandria database"}, "values": {"static_permittivity": 47.6, "electronic_permittivity": 7.81, "ionic_permittivity": 39.8, "refractive_index": 2.79, "principal_refractive_indices": [2.561, 2.903, 2.906], "birefringence": 0.345, "reflectance_below_the_gap": 0.224, "electronic_polarisability_Å3_per_formula_unit": 26.4, "static_permittivity_tensor": [[58.8, 0, 0.5], [0, 58.2, 0], [0.5, 0, 25.9]], "electronic_permittivity_tensor": [[8.44, 0, 0.01], [0, 8.43, 0], [0.01, 0, 6.56]], "born_charges_e": [{"site": "Ca1", "mean": 2.61, "tensor": [[2.16, 0, -0.18], [0, 2.28, 0], [-0.07, 0, 3.39]]}, {"site": "Ca2", "mean": 2.61, "tensor": [[2.25, 0, 0.09], [0, 2.18, 0], [0.04, 0, 3.39]]}, {"site": "Zr", "mean": 5.34, "tensor": [[6.31, 0, 0], [0, 6.29, 0], [0.04, 0, 3.43]]}, {"site": "Sn", "mean": 4.0, "tensor": [[4.81, 0, 0.01], [0, 4.82, 0], [-0.05, 0, 2.38]]}, {"site": "N1", "mean": -3.78, "tensor": [[-3.75, 0, -0.29], [0, -4.32, 0], [-0.17, 0, -3.27]]}, {"site": "N2", "mean": -3.74, "tensor": [[-4.15, -0.23, 0.15], [-0.26, -3.86, -0.26], [0.08, -0.15, -3.22]]}], "infrared_active_frequencies_cm-1": [123, 140, 141, 181, 191, 240, 271, 271, 278, 283, 298, 396, 414, 426, 434, 480, 507, 580], "permittivity_that_each_adds": [1.08, 5.95, 6.15, 0.28, 0.8, 1.25, 9.46, 8.4, 1.5, 0.15, 3.78, 0.75, 0.04, 0.01, 0.16, 0.03, 0.02, 0.0], "other_optical_frequencies_cm-1": [139, 200, 221, 248, 287, 294, 360, 373, 409, 437, 439, 473, 495, 498, 613], "highest_polar_longitudinal_frequency_cm-1": 616}, "ground_state": {"method": "r²SCAN", "program": "dft", "energy_above_hull_meV_per_atom": 48, "magnetic_order": "none"}, "notes_on_the_results": {"notes": ["The k-mesh may be coarse for the vibrations. It wasn't refined further, since a small error in their forces would change the static permittivity by under 4%.", "Of the 39.8 that the ions add to the mean permittivity, 9.46 comes from the vibration at 271 cm⁻¹ (kinetic energy 70% N and 26% Ca), 8.40 from that at 271 cm⁻¹ (63% N and 31% Ca) and 6.15 from that at 141 cm⁻¹ (50% Ca, 26% Zr, 12% Sn and 11% N). The lowest vibration that adds 0.1 or more is at 123 cm⁻¹ (62% Sn and 30% Zr), and adds 1.08. The polar vibrations' mean frequency, weighted by what each adds and taken over inverse squares, is 195 cm⁻¹.", "The lowest optical vibration's kinetic energy is 62% Sn and 30% Zr, and the highest one's 100% N.", "The structure's symmetry forbids piezoelectricity."]}, "run_times": {"this_property": ["r²SCAN DFPT Γ-point phonons, permittivity and Born charges with their ground state (12 atoms, 100 k-points, further k-points of its own for the field's response): 64 s on 16 vCPUs (Intel Xeon)."]}}